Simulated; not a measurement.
{"formula": "Mg2AsH", "space_group": "P2_1/m", "property": "effective masses", "method": {"name": "r²SCAN without spin–orbit coupling or phonons, as the bare bands' conductivity masses, averaged over each edge's carriers at 300 K", "program": "The DFT code and BoltzTraP2 26.3.1", "known_error": "In our tests against HSE06 with spin–orbit coupling, r²SCAN's mean masses were 8% off for the electrons of 12 semiconductors and 13% off for the holes of nine, which were mostly too light."}, "notes": ["A carrier's mass is the harmonic mean over directions.", "The distance to the next band is the least at one k-point, among the states within 0.1 eV of the edge.", "Values are capped at 50 mₑ. A heavier mass is only rough, and the interpolation's noise can make it far too light.", "Coordinates of k are in the reciprocal axes of the conventional cell.", "The remaining notes are on the crystal's structure and ground state.", "The gap in r²SCAN is typically 20 to 30% too narrow, by our tests."], "caution": "Some of these results are doubtful; see the notes after them.", "structure": {"cell": {"a": 6.194, "b": 4.147, "c": 7.052, "beta": 111.04}, "sites": [["Mg", "2e", 0.1741, 0.25, 0.1636], ["Mg", "2e", 0.7796, 0.25, 0.3755], ["As", "2e", 0.058, 0.25, 0.7659], ["H", "2e", 0.474, 0.25, 0.3246]], "relaxed_in": "r²SCAN", "starting_structure": "a calculated one from the Alexandria database"}, "values": {"electron_mass_mₑ": 0.41, "electron_masses_by_direction_mₑ": {"along b": 0.34, "at 14° from c": 0.35, "at 14° from the normal to the bc plane": 0.7}, "electron_density_of_states_mass_mₑ": 0.72, "effective_density_of_conduction_states_at_300_K_per_cm3": 1.5e+19, "conduction_bottom_at": "near k = (0, 0.45, 0.5)", "distance_to_the_next_conduction_band_eV": 0.0, "hole_mass_mₑ": 0.57, "hole_masses_by_direction_mₑ": {"along b": 0.25, "along c": 0.85, "normal to the bc plane": "over 50"}, "hole_density_of_states_mass_mₑ": 1.9, "effective_density_of_valence_states_at_300_K_per_cm3": 6.7e+19, "valence_top_at": "Γ", "distance_to_the_next_valence_band_eV": 0.03}, "ground_state": {"method": "r²SCAN", "program": "dft", "energy_above_hull_meV_per_atom": 68, "magnetic_order": "none"}, "notes_on_the_results": {"notes": ["Holes, whose edge lies at Γ: 0.25 mₑ along b, 0.85 along c and 85 normal to the bc plane, with a harmonic mean of 0.57. Their density-of-states mass, with all bands and valleys, is 1.92 mₑ. At the edge's own wavevector, the next band lies 0.07 eV lower. Among the states within 0.1 eV of the edge, that vertical distance falls to about 0.03 eV.", "A check of the slopes at some points suggests that the interpolation makes the electrons about 11% too light.", "The remaining notes are on the crystal's structure and ground state.", "The crystal's relaxation moved far from the starting structure."]}, "run_times": {"this_property": ["r²SCAN single point with band energies, 2 runs (8 atoms, 54 k-points): 7 s (bands at 1 k-point) and 14 s (bands at 93 k-points) on 4 vCPUs (Intel Xeon).", "r²SCAN single point with band energies, 4 runs (8 atoms, 54 k-points): from 5 s to 7 s (both of those: bands at 320 k-points) on 16 vCPUs (Intel Xeon), summing to 24 s.", "BoltzTraP2, band interpolation and Boltzmann transport (8 atoms, 4 bands, 595 irreducible k-points): 6 s on 4 vCPUs (AMD EPYC).", "Together these used 8.2 vCPU-minutes."]}}